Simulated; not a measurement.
{"title": "Infrared bands before and after a step. Next cycle's ligand exchange, on α-cristobalite SiO₂(101) with 4.9 single silanols per nm²: first MgCp₂ binds at O–H and loses Cp as CpH; then H₂O replaces the grafted group's Cp with OH, releasing CpH; and in this step HfCl₄ binds at the grafted group's O–H and loses Cl as HCl", "sort": "next cycle's ligand exchange", "process": "Steps of this sort occur in a precursor's half-cycle of atomic layer deposition. These molecules and this surface are one of many combinations that were calculated for comparison, and need not be a working process.", "notation": "A star marks what is bound to the surface. The atoms before a grafted atom count the surface's hydrogens that its ligands have taken, and it may be bonded to more. Cp is cyclopentadienyl.", "surface": "α-cristobalite SiO₂(101) with 4.9 single silanols per nm², carrying the product of O–H* + MgCp₂ → O–Mg(C₅H₅)* + CpH, and then of O–Mg(C₅H₅)* + H₂O → O–Mg(OH)* + CpH. Its Mg atom is bonded to two O and one OH of the face's own", "molecules": ["MgCp₂, bis(cyclopentadienyl)magnesium", "H₂O, water", "HfCl₄, hafnium tetrachloride", "HCl, hydrogen chloride"], "series": [{"series": "on α-cristobalite SiO₂(101) with 4.9 single silanols per nm²: first MgCp₂ binds at O–H and loses Cp as CpH; then H₂O replaces the grafted group's Cp with OH, releasing CpH; and in this step MCl₄ binds at the grafted group's O–H and loses Cl as HCl", "what_changes": "the central atom M", "here": "Hf"}, {"series": "on α-cristobalite SiO₂(101) with 4.9 single silanols per nm²: first MgCp₂ binds at O–H and loses Cp as CpH; then H₂O replaces the grafted group's Cp with OH, releasing CpH; and in this step HfL₄ binds at the grafted group's O–H and loses L as HL", "what_changes": "the ligand L", "here": "Cl"}, {"series": "on α-cristobalite SiO₂(101) with 4.9 single silanols per nm², at a grafted M–OH: HfCl₄ binds at O–H and loses Cl as HCl", "what_changes": "the hydroxide or amide that is grafted beneath", "here": "Mg(OH)"}], "method": {"structures": "The slab was cut from the bulk crystal, with two sheets of tetrahedra. Its lowest layers are held at the bulk's places, and their cut bonds are capped with H. Its top was annealed with the learned potential PET-MAD-S 1.6, and r²SCAN+rVV10 then chose among several forms. The cell has r²SCAN+rVV10's own lattice constants. A learned potential (or in a few steps a rule) proposed the step's product, and r²SCAN+rVV10 in our DFT code relaxed it and the surface before the step. Lower forms may exist. The periodic cell is 12.86 by 12.86 Å at 99°, with about 10 Å of vacuum along z. For this record each method relaxed all but the 40 held atoms again, in that same cell, by our quasi-Newton optimiser on VASP's forces, to 0.015 eV/Å unless a doubt says otherwise.", "dft": "Plane-wave PAW DFT in VASP 6.6.1, with a cutoff of 520 eV, the Γ point alone, Gaussian smearing of 0.01 eV, a dipole correction, and no spin unless a note says so. A value is r²SCAN+rVV10's unless it names another method.", "vibrations": "Each method's force constants are from central differences of its forces, at ±0.03 Å, or ±0.015 Å for an H on C, N, O, F or another H. Only the atoms whose positions are listed move: the added and the reacting groups, some other groups whose bond to H the step stretches, shortens or turns, and some of the atoms that hold them. The others are held in place, and atoms that a translation of the slab relates share their constants.", "bands": "A band gathers nearby modes with one assignment, and gives their summed intensity and their mean wavenumber, weighted by the intensities of r²SCAN+rVV10's modes. Another method's modes, and those with every moving H replaced by D, are matched by overlap, and left out where that is poor. Modes under 300 cm⁻¹ aren't given, nor the slab's own, nor most that are dark because like groups move out of phase. A band's coupling is the kinetic energy that the held neighbours would have as free masses, as a share of its own. It's stated from 4%, where the band is less sure, and the band is left out from 8%, or from 30% for a ligand's own motion. Some that are given still lie among the slab's own phonons, and would mix with them.", "assignments": "Our code makes the assignments, by each bond's share of the potential energy and the bends' kinetic energies. Shares are rough for bends, and for bonds in a ring or a bridge, so a name with a share under half is unsure too. “On” lists a group's bonded neighbours, and a dash says nothing of a bond's order. Symmetric and antisymmetric compare a bridge's bonds to like atoms, and otherwise the like bonds of the atom that is named first. A skeletal bend changes the directions of the named atom's bonds to heavy atoms. Its share is scaled down above 1100 cm⁻¹, where such motion is mostly recoil. A group is called hydrogen-bonded if its H points towards a C, N, O or F within 2.2 Å, and weakly so within 2.6 Å. Those limits are 2.3 and 2.9 Å for a heavier chalcogen or halogen, and 1.8 and 2.05 Å for a hydride. A force constant is the Cartesian one between the bond's two atoms, along the bond, and not a valence one.", "intensities": "An intensity is the usual double-harmonic one, per mole of cells, for only the named directions of the field. The normal one is from the slope of the whole cell's dipole, so it includes the slab's screening, and is that for a field in the vacuum. That slope is found from the forces in fields of ±0.1 V/Å in PBEsol, and otherwise from the displacements. The in-plane one sums both directions, from PBEsol's Born charges by perturbation theory, with no dipole correction. These are rough on so few k-points, and what their sum misses zero by is taken off the slab's own heavy atoms. ", "anharmonicity": "“With anharmonicity” is an estimate for stretches of H, which takes each bond as a Morse oscillator whose exponent is from DFT's forces at ±0.06 Å, with one exponent for all of a carbon's H. It's rough for hydrogen-bonded groups."}, "known_errors": ["Against 27 measured bands of groups on oxides and nitrides, mostly as powders or films, r²SCAN+rVV10's wavenumbers (with anharmonicity for stretches of H, and otherwise harmonic) are a median 1.5% off, or 27 cm⁻¹, with 11 too high. 25 are within 6%, and the worst is 9% off. Of 24 differences of 20 cm⁻¹ or more between like bands, 19 have the right sign, and their median error is 60%. 2 more measured bands couldn't be matched with a calculated one. 1 hadn't finished, and couldn't turn the verdict. That missed our marks, which were a median of 2.5%, nine in ten within 6%, four signs in five, and differences to 50%.", "Intensities weren't checked on surfaces. In 21 measured bands of 8 small gases, r²SCAN+rVV10's are a median 18% off, and lie between 0.7 and 1.6 times the measured ones, which are themselves unsure by 10 to 20%.", "The former's intensities of over 10 km/mol changed by a median of under 1% (at most 87%).", "The former's intensities of over 10 km/mol changed by a median 3% (at most 25%).", "Wavenumbers are unscaled, and are for this one structure at rest, with its periodic images moving in phase. Overtones, Fermi resonances, line widths, temperature, other conformers and sites, and coupling to groups that are held are all left out."], "before_the_step": {"moving_atoms": "MgSi₇H₆O₈", "modes_given": "20 of 66", "strongest_left_out_for_their_coupling": ["torsion of OH on Si", "symmetric Mg–O stretch of O on Mg and Si", "antisymmetric Mg–O stretch of O on Mg and Si", "skeletal bend at Si on four O", "rock of OH₂ on Mg", "wag of OH₂ on Mg"]}, "after_the_step": {"moving_atoms": "HfMgSi₇H₅O₈Cl₃", "modes_given": "20 of 75", "strongest_left_out_for_their_coupling": ["symmetric Mg–O stretch of OH on Mg and Si", "skeletal bend at Si on four O", "Hf–Cl stretch of Cl on Hf", "bend of OH on Mg and Si", "symmetric Si–O stretch of O on Mg and two Si", "Mg–O stretch of O on Hf and Mg"]}, "difference_spectrum": {"about": "r²SCAN+rVV10's harmonic spectrum of the moving groups alone, after the step less before, for a field along the normal, with Gaussian lines 20 cm⁻¹ wide at half height. These are its largest peaks above 1150 cm⁻¹ that come from the bands given, each as the km/mol of one line of the same height. A band that only shifts makes a loss beside a gain, though one of the two can be too low or too weak to be listed. Gases aren't included. Nor are any groups that were held, whose intensities can change by as much or more, as an adsorbate screens or turns them.", "peaks": [{"per_cm": 3840, "mostly": "O–H stretch of OH on Si"}, {"per_cm": 3823, "mostly": "free O–H stretch of hydrogen-bonded OH₂ on Mg"}, {"per_cm": 3790, "mostly": "O–H stretch of weakly hydrogen-bonded OH on Si"}, {"per_cm": 3772, "mostly": "O–H stretch of OH on Si"}, {"per_cm": 3740, "mostly": "O–H stretch of OH on Mg and Si"}, {"per_cm": 3683, "mostly": "O–H stretch of weakly hydrogen-bonded OH on Si"}, {"per_cm": 3658, "mostly": "O–H stretch of weakly hydrogen-bonded OH on Si"}, {"per_cm": 3589, "mostly": "O–H stretch of weakly hydrogen-bonded OH on Mg and Si"}, {"per_cm": 3255, "mostly": "O–H stretch of hydrogen-bonded OH₂ on Mg"}, {"per_cm": 1624, "mostly": "scissor of OH₂ on Mg"}], "held_groups": "By PBEsol's forces in fields of ±0.1 V/Å, and with each bond as a local mode, the held bonds' stretches' summed normal intensity goes from 10 to 14 km/mol for 2 O–H."}, "run_times": ["r²SCAN+rVV10 relaxation in VASP, after a rough warm-up in PBEsol, 2 runs (114 to 117 atoms): 872 to 1,498 s each on 32 vCPUs (AMD EPYC).", "r²SCAN+rVV10 force constants and dipole derivatives by finite differences in VASP, after a rough warm-up in PBEsol, 24 runs (114 to 117 atoms): 1,140 to 8,543 s each on 32 vCPUs (AMD EPYC, Intel Xeon).", "rev-vdW-DF2 relaxation in VASP, after a rough warm-up in PBEsol, 2 runs (114 to 117 atoms): 1,578 to 3,465 s each on 16 vCPUs (AMD EPYC, Intel Xeon).", "rev-vdW-DF2 force constants and dipole derivatives by finite differences in VASP, after a rough warm-up in PBEsol, 22 runs (114 to 117 atoms): 1,079 to 11,143 s each on 16 vCPUs (AMD EPYC, Intel Xeon).", "PBEsol relaxation in VASP, after a rough warm-up in PBEsol, 2 runs (114 to 117 atoms): 866 to 1,374 s each on 16 vCPUs (AMD EPYC).", "PBEsol force constants and dipole derivatives by finite differences in VASP, after a rough warm-up in PBEsol, 22 runs (114 to 117 atoms): 401 to 3,896 s each on 16 vCPUs (AMD EPYC, Intel Xeon).", "PBEsol Born charges by perturbation theory in VASP, after a rough warm-up in PBEsol, 2 runs (114 to 117 atoms): 2,162 to 6,161 s each on 16 vCPUs (AMD EPYC).", "PBEsol forces in two fields along the normal in VASP, after a rough warm-up in PBEsol, 2 runs (114 to 117 atoms): 318 to 514 s each on 16 vCPUs (AMD EPYC)."]}